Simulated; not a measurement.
{"what": "The passage of one Bi atom through monolayer GaSe with one Se vacancy in the upper face.", "series": ["Metals through monolayer GaSe with one Se vacancy in the upper face (the metal changes)", "Bi through openings in monolayer GaSe (the opening changes)", "Bi through sheets with one chalcogen vacancy in the upper face (the sheet changes)"], "method": "Plane-wave PAW DFT in our DFT code, with a smooth cutoff about 450 eV, Gaussian smearing of 0.01 eV, a dipole correction and a search for lower electronic states at each minimum and top. Structures, and every value that names no other method, are from r²SCAN+rVV10 on Γ alone, at its own lattice constant. The values of HSE06+rVV10, rev-vdW-DF2, RPBE are single points at those structures, and not their own minima or saddles. HSE06's rVV10 has our DFT code's own fitted damping. RPBE has no dispersion. Each value under energies includes the change that r²SCAN+rVV10 gave on a Γ-centred 3×3 k-mesh. The periodic cell is neutral, with one guest, and the sheet free-standing, with no substrate, metal film or field. Energies are static, with no zero-point or thermal terms, and with collinear spin and no spin–orbit coupling.", "search": "The learned potential PET-MAD-S 1.6 proposed the structures: it dropped the atom on up to ten spots of each face (or of one, where they're alike) and put it at 16 random places in the sheet, all within 2.8 Å of the defect's middle, and relaxed 12 ways through, of which 3 had their minima relaxed in DFT. The minima and tops given here were then relaxed in r²SCAN+rVV10, with every atom free and the cell fixed, the tops by a climbing elastic band. The atom was also dropped into the widest channel in r²SCAN+rVV10 itself. The path is the lowest over all those hops, which may be joined through copies by symmetry. Hops that looked far lower than the highest weren't climbed. No path was tried on which the atom stays behind in place of one of the sheet's, so a lower route may exist.", "lab_check": "The barriers are unchecked, as we found no measured one for a metal's passage through a known opening. Against related measurements, mostly on supported sheets or bulk crystals, r²SCAN+rVV10 missed two of our marks. Taking a top under the free atom's energy plus 0.3 eV as passable, it gave 4 of 5 reported outcomes (3 of them inferred with DFT's help), but not the only one that was blocked, Au at bilayer silica. For K on graphene it gave a binding 46% (0.46 eV) stronger, and a height just over 7% lower, than those on graphite, against marks of 25% and 7%. It met our marks on 6 bond lengths in graphene's holes (1.2% off on average; 4 are EXAFS fits of N-doped carbon powders) and on adatoms' sites and magnetism (5 of 6 right, but not Co's site).", "known_errors": "The search can miss a lower path or minimum. A second one, with other random starts and twice the effort, moved 5 of 58 random cases' barriers by over 0.1 eV: one down by 0.4 eV (53%), and four up by 8 to 14%. Another learned potential led DFT to a barrier over 0.1 eV lower in 2 of 27 (by 4 to 5%), and to such a deeper minimum in 1 of 28 (by 7% of its binding). Cells about twice as large moved 10 barriers by 0.05 eV on average (1.5% of their mean, but 45% of the smallest), and their binding energies by up to 7%, though the cases that depend most on the k-mesh weren't among them. In 4 cases VASP, on the same structures, differed by up to 0.02 eV in the barrier (at most 8%) and up to 0.13 eV in the binding energy (29% of that one).", "definitions": "A minimum counts if the guest has pulled none of the sheet's atoms from its place and lies within 3.6 Å of the defect's axis, or else only where no other was found. A landing is the lowest such one that an atom dropped from that side relaxed into, which can lie within the sheet, or at which the proposed paths stopped at over 2.9 Å from the middle on that side, if the way from there has the same top. A barrier is the path's top over that landing, so it leaves out the energy to get away again afterwards. The binding energy is the free atom's and the empty sheet's, less that of the deepest minimum that counts, which needn't lie on the path. A height is over the sheet's middle plane, as that lies about the atom. The solid metal is rhombohedral Bi. An atom is out of its place if it has lost over half of its bonds or, except at a landing, if the guest has taken its site. Such exchanges weren't searched for, and can lie much deeper.", "doubts": ["Some of these results are doubtful; see the notes after them."], "empty_sheet": {"cell": "Ga32Se31", "unstrained_lattice_constant_A": 3.751, "faces_are_alike": false, "widest_straight_channel_radius_to_the_nuclei_A": 2.03, "cell_moment_muB": {"r²SCAN+rVV10": 0.0, "HSE06+rVV10": 0.0, "rev-vdW-DF2": 0.0, "RPBE": 0.0}, "highest_filled_and_lowest_empty_level_from_the_upper_vacuum_eV": {"r²SCAN+rVV10": [-5.81, -3.96], "HSE06+rVV10": [-6.02, -3.8]}, "about": "This is the lowest form that was found from starts near the plain cut. One whose atoms have hopped to other sites could be lower.", "largest_move_as_the_opening_relaxed_A": 0.32}, "free_atom_moment_muB": {"r²SCAN+rVV10": 3.0, "HSE06+rVV10": 3.0, "rev-vdW-DF2": 3.0, "RPBE": 3.0}, "energies": {"barrier_from_above_eV": {"r²SCAN+rVV10": 3.93, "HSE06+rVV10": 3.77, "rev-vdW-DF2": 2.94, "RPBE": 2.98}, "barrier_from_below_eV": {"r²SCAN+rVV10": 1.3, "HSE06+rVV10": 1.01, "rev-vdW-DF2": 0.52, "RPBE": 1.09}, "binding_energy_eV": {"r²SCAN+rVV10": 2.86, "HSE06+rVV10": 3.03, "rev-vdW-DF2": 2.7, "RPBE": 1.81}, "top_over_the_free_atom_eV": {"r²SCAN+rVV10": 1.07, "HSE06+rVV10": 0.73, "rev-vdW-DF2": 0.24, "RPBE": 1.17}, "deepest_minimum_over_the_solid_metal_eV": {"r²SCAN+rVV10": -0.31}, "top_over_the_solid_metal_eV": {"r²SCAN+rVV10": 3.62}, "deepest_minimum_over_an_adatom_on_the_perfect_sheet_eV": {"r²SCAN+rVV10": -2.63, "HSE06+rVV10": -2.75, "rev-vdW-DF2": -2.42, "RPBE": -1.89}, "top_over_an_adatom_on_the_perfect_sheet_eV": {"r²SCAN+rVV10": 1.3, "HSE06+rVV10": 1.01, "rev-vdW-DF2": 0.52, "RPBE": 1.09}}, "agreement": {"barrier_from_above": "The 4 functionals span 0.99 eV (25% of r²SCAN+rVV10's value), and agree on the sign.", "binding_energy": "The 4 functionals span 1.22 eV (43% of r²SCAN+rVV10's value), and agree on the sign.", "top_over_the_free_atom": "The 4 functionals span 0.93 eV (87% of r²SCAN+rVV10's value), and agree on the sign."}, "rates": {"about": "log₁₀ of the passages a second of an atom at the upper landing, by Arrhenius's law with an assumed, and not calculated, attempt frequency of 10¹³ per second. It leaves out getting away on the far side, and the atom's leaving by easier ways.", "at_100_C": {"r²SCAN+rVV10": -40.1, "HSE06+rVV10": -37.9, "rev-vdW-DF2": -26.7, "RPBE": -27.2, "spread_in_decades": 13.4}, "at_400_C": {"r²SCAN+rVV10": -16.4, "HSE06+rVV10": -15.2, "rev-vdW-DF2": -9.0, "RPBE": -9.3, "spread_in_decades": 7.4}}, "landing_from_above": {"height_A": 2.97, "nearest_neighbours_A": {"Ga": [2.69, 2.79, 2.8]}, "guest_hirshfeld_moment_muB": 0.43, "guest_bader_charge_e": -0.03, "largest_move_of_a_sheet_atom_A": 0.34, "cell_moment_muB": {"r²SCAN+rVV10": 1.0, "HSE06+rVV10": 1.0, "rev-vdW-DF2": 1.0, "RPBE": 1.0}, "highest_filled_and_lowest_empty_level_from_the_upper_vacuum_eV": {"r²SCAN+rVV10": [-5.71, -5.2], "HSE06+rVV10": [-5.98, -5.14]}}, "landing_from_below": {"height_A": -5.47, "nearest_neighbours_A": {"Se": [3.76, 3.76, 3.79]}, "guest_hirshfeld_moment_muB": 2.68, "guest_bader_charge_e": 0.06, "largest_move_of_a_sheet_atom_A": 0.02, "cell_moment_muB": {"r²SCAN+rVV10": 3.0, "HSE06+rVV10": 3.0, "rev-vdW-DF2": 3.0, "RPBE": 3.0}, "highest_filled_and_lowest_empty_level_from_the_upper_vacuum_eV": {"r²SCAN+rVV10": [-5.22, -3.97], "HSE06+rVV10": [-5.43, -3.81]}}, "top_of_the_path": {"height_A": -0.91, "nearest_neighbours_A": {"Ga": [2.73], "Se": [2.73, 2.84, 2.9]}, "guest_hirshfeld_moment_muB": 0.24, "guest_bader_charge_e": 0.7, "sheet_bonds_opened": ["Ga–Se from 2.46 to 5.51 Å", "Ga–Ga from 2.46 to 3.37 Å", "Ga–Se from 2.46 to 3.90 Å", "Ga–Se from 2.46 to 3.62 Å"], "sheet_bonds_made": ["Ga–Se from 4.18 to 2.62 Å", "Ga–Se from 4.18 to 2.52 Å"], "largest_move_of_a_sheet_atom_A": 2.6, "cell_moment_muB": {"r²SCAN+rVV10": 1.0, "HSE06+rVV10": 1.0, "rev-vdW-DF2": 1.0, "RPBE": 1.0}, "highest_filled_and_lowest_empty_level_from_the_upper_vacuum_eV": {"r²SCAN+rVV10": [-4.66, -4.18], "HSE06+rVV10": [-4.79, -4.1]}, "energy_of_bending_the_sheet_alone_eV": 5.05}, "path": {"about": "From above to below, in r²SCAN+rVV10, without the finer mesh. Energies count from the landing from above, and the images' include the smearing's entropy.", "steps": [{"minimum_eV": 0.0, "height_A": 2.97, "nearest_neighbours_A": {"Ga": [2.69, 2.79, 2.8]}}, {"hop": "climbed", "top_eV": 3.63, "images_height_A": [2.97, 1.84, 1.26, 0.39, -0.37, -0.91, -1.2, -0.91, -0.79], "images_eV": [0.0, 1.59, 1.25, 2.73, 3.31, 3.63, 3.18, 2.9, 2.42], "images_cell_moment_muB": [1.0, 1.0, 1.0, 1.0, 1.0, 1.0, 1.0, 1.0, 1.0], "its_dips_relaxed": [{"minimum_eV": 1.13, "height_A": 1.36, "nearest_neighbours_A": {"Ga": [2.65, 2.68, 2.68, 2.74]}}]}, {"minimum_eV": 2.42, "height_A": -0.79, "nearest_neighbours_A": {"Se": [2.67, 2.79, 2.83]}}, {"hop": "climbed", "top_eV": 3.12, "images_height_A": [-0.79, -1.7, -3.66, -3.7, -4.17, -4.77, -5.59, -4.78, -3.83], "images_eV": [2.42, 2.53, 3.02, 2.69, 3.12, 2.51, 2.25, 2.82, 2.64], "images_cell_moment_muB": [1.0, 1.0, 1.0, 1.0, 1.0, 1.0, 3.0, 1.0, 1.0], "its_dips_relaxed": [{"minimum_eV": 2.51, "height_A": -3.65, "nearest_neighbours_A": {"Se": [2.68, 2.69]}}, {"minimum_eV": 2.24, "height_A": -5.47, "nearest_neighbours_A": {"Se": [3.76, 3.76, 3.79]}}]}, {"minimum_eV": 2.64, "height_A": -3.83, "nearest_neighbours_A": {"Se": [2.64], "Ga": [2.68]}}, {"hop": "climbed", "top_eV": 3.06, "images_height_A": [-3.83, -3.96, -4.26, -4.87, -5.6, -5.47], "images_eV": [2.64, 2.77, 3.06, 2.76, 2.27, 2.24], "images_cell_moment_muB": [1.0, 1.0, 1.0, 3.0, 3.0, 3.0]}, {"minimum_eV": 2.24, "height_A": -5.47, "nearest_neighbours_A": {"Se": [3.76, 3.76, 3.79]}}], "crosses_this_far_from_the_axis_A": 1.8, "higher_paths_tops_eV": [3.87, 4.15]}, "structures": {"about": "Cartesian positions in Å, from r²SCAN+rVV10, of the guest and of 24 of the sheet's atoms about its way.", "cell": [[15.003, 0.0, 0.0], [-7.501, 12.993, 0.0], [0.0, 0.0, 19.0]], "empty": ["Ga -1.61 0.93 1.16", "Ga -1.81 1.04 -1.29", "Se 0.00 0.00 -2.59", "Se -1.82 3.13 2.33", "Se -1.87 3.25 -2.37", "Ga 1.85 -5.37 1.24", "Ga 0.00 -1.85 1.16", "Ga 0.00 -2.09 -1.29", "Se 1.80 -3.14 2.33", "Se 1.88 -3.25 -2.37", "Ga 1.61 0.93 1.16", "Ga 1.81 1.04 -1.29", "Se 3.62 0.01 2.33", "Se 3.75 -0.01 -2.37", "Se 1.82 3.13 2.33", "Se 1.87 3.25 -2.37", "Ga 3.75 -2.16 1.22", "Ga 3.76 -2.17 -1.21", "Se -3.62 0.01 2.33", "Se -3.75 -0.01 -2.37", "Ga -3.75 -2.16 1.22", "Ga -3.76 -2.17 -1.21", "Se -1.80 -3.14 2.33", "Se -1.88 -3.25 -2.37"], "landing_from_above": ["Bi 0.00 -0.04 3.00", "Ga -1.80 1.15 1.22", "Ga -1.84 1.09 -1.22", "Se 0.00 -0.04 -2.36", "Se -1.88 3.31 2.36", "Se -1.86 3.25 -2.38", "Ga 1.88 -5.45 1.19", "Ga -0.01 -2.15 1.32", "Ga 0.00 -2.19 -1.12", "Se 1.90 -3.33 2.37", "Se 1.86 -3.25 -2.35", "Ga 1.79 1.15 1.22", "Ga 1.85 1.09 -1.21", "Se 3.70 0.00 2.36", "Se 3.73 0.00 -2.35", "Se 1.89 3.31 2.37", "Se 1.86 3.25 -2.38", "Ga 3.73 -2.18 1.22", "Ga 3.74 -2.18 -1.21", "Se -3.69 0.00 2.36", "Se -3.73 0.00 -2.35", "Ga -3.73 -2.18 1.22", "Ga -3.74 -2.18 -1.21", "Se -1.91 -3.33 2.37", "Se -1.86 -3.25 -2.35"], "landing_from_below": ["Bi 2.09 -1.21 -5.52", "Ga -1.62 0.94 1.16", "Ga -1.81 1.04 -1.29", "Se 0.00 0.00 -2.60", "Se -1.82 3.13 2.34", "Se -1.88 3.25 -2.37", "Ga 1.85 -5.38 1.25", "Ga 0.01 -1.84 1.15", "Ga 0.00 -2.09 -1.30", "Se 1.80 -3.14 2.33", "Se 1.88 -3.26 -2.37", "Ga 1.61 0.92 1.15", "Ga 1.81 1.04 -1.30", "Se 3.62 0.01 2.33", "Se 3.76 0.00 -2.37", "Se 1.82 3.12 2.32", "Se 1.87 3.25 -2.37", "Ga 3.75 -2.16 1.21", "Ga 3.76 -2.17 -1.22", "Se -3.62 0.01 2.34", "Se -3.76 0.00 -2.36", "Ga -3.74 -2.16 1.22", "Ga -3.76 -2.17 -1.21", "Se -1.80 -3.13 2.32", "Se -1.88 -3.25 -2.37"], "top_of_the_path": ["Bi 0.33 -1.68 -1.05", "Ga -1.41 1.00 0.98", "Ga -1.80 1.19 -1.46", "Se -0.05 0.38 -2.98", "Se -1.79 3.16 2.21", "Se -1.90 3.40 -2.51", "Ga 1.90 -5.53 1.29", "Ga -0.01 -1.23 3.21", "Ga -0.12 -3.61 0.82", "Se 1.90 -3.28 2.45", "Se 1.96 -3.35 -2.47", "Ga 1.41 1.01 0.92", "Ga 1.78 1.24 -1.53", "Se 3.45 0.03 2.13", "Se 3.72 0.01 -2.47", "Se 1.78 3.14 2.20", "Se 1.91 3.46 -2.57", "Ga 3.68 -2.17 1.13", "Ga 3.78 -2.16 -1.31", "Se -3.46 0.02 2.18", "Se -3.74 0.01 -2.43", "Ga -3.69 -2.19 1.18", "Ga -3.68 -2.15 -1.26", "Se -1.97 -3.35 2.52", "Se -1.77 -3.18 -2.38"]}, "notes_on_the_results": {"doubts": ["The finer k-mesh moved r²SCAN+rVV10's binding energy from 2.48 to 2.86 eV, so it probably depends on the cell's size too.", "The finer k-mesh moved r²SCAN+rVV10's barrier from 3.63 to 3.93 eV, so it probably depends on the cell's size too."]}, "run_times": ["relaxation with r²SCAN+rVV10 in our DFT code (4 atoms): 10 s on 8 vCPUs (AMD EPYC).", "starting structures, relaxed by the learned potential PET-MAD-S 1.6 (63 atoms): 33 s on 4 vCPUs (AMD EPYC).", "r²SCAN+rVV10 relaxations in our DFT code, with searches for lower electronic states, 36 runs (63 to 64 atoms): 45 to 1,967 s each on 16 vCPUs (AMD EPYC, Intel Xeon).", "a search for resting places and paths, by the learned potential PET-MAD-S 1.6 (64 atoms): 1,464 s on 8 vCPUs (AMD EPYC).", "r²SCAN+rVV10 climbing elastic band in our DFT code, with a search for lower electronic states at its top, 16 runs (64 atoms): 448 to 2,575 s each on 16 vCPUs (AMD EPYC, Intel Xeon).", "single points in our DFT code, with searches for lower electronic states, by r²SCAN+rVV10, rev-vdW-DF2, RPBE, 5 runs (1 to 64 atoms): 51 to 764 s each on 16 vCPUs (AMD EPYC, Intel Xeon).", "HSE06+rVV10 single point in our DFT code, started from r²SCAN+rVV10's, with searches for lower electronic states, 3 runs (64 atoms): 22 to 34 s each on one H100.", "single points in our DFT code, with searches for lower electronic states, by r²SCAN+rVV10 (63 atoms): 362 s on 16 vCPUs (AMD EPYC).", "HSE06+rVV10 single point in our DFT code, started from r²SCAN+rVV10's, with searches for lower electronic states, 2 runs (1 to 63 atoms): 17 to 31 s each on one H200.", "r²SCAN+rVV10 relaxation of the solid metal in our DFT code (2 atoms): 22 s on 8 vCPUs (AMD EPYC)."]}